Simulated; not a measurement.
{"formula": "BaSn4Bi", "space_group": "Immm", "property": "plasma frequency and Fermi velocity", "method": {"name": "r²SCAN", "program": "The DFT code and BoltzTraP2 26.3.1", "known_error": "In our tests on 28 metals, its plasma frequencies missed the measured ones by 13% in the median and were mostly too high, most of all in the magnets Fe and FeSn, at 1.7 and 2.6 times the measured."}, "notes": ["BoltzTraP2 interpolated the bands from 1269 irreducible k-points. The sums over the Fermi surface are at 300 K, without spin–orbit coupling. The plasma frequency is Drude's, unscreened. All electrons are taken to have one mean free path λ, which isn't calculated. Correlations that make electrons heavier are left out.", "The remaining notes are on the crystal's structure and ground state.", "r²SCAN puts grey tin, the reference for Sn, about 0.1 eV per atom too far below white tin, the metal (against the real difference in Mehl et al., arXiv:2010.07168). So a metal's formation energy can be about 0.1 eV too high for each Sn atom, as our fit to measured intermetallics also finds, with a wide scatter. That changes its energy above the hull only where elemental Sn is a competing phase."], "structure": {"cell": {"a": 4.67, "b": 7.375, "c": 11.124}, "sites": [["Ba", "2a", 0, 0, 0], ["Sn", "8l", 0, 0.1984, 0.3294], ["Bi", "2d", 0.5, 0, 0.5]], "relaxed_in": "r²SCAN", "starting_structure": "a calculated one from the Alexandria database"}, "values": {"plasma_frequency_eV": 6.03, "rms_fermi_velocity_1e5_m_per_s": 9.64, "resistivity_times_mean_free_path_1e-16_ohm_m2": 14.2, "lowest_plasma_frequency_eV": 3.71, "highest_plasma_frequency_eV": 7.59, "resistivity_times_mean_free_path_along_best_axis_1e-16_ohm_m2": 9.22, "resistivity_times_mean_free_path_along_worst_axis_1e-16_ohm_m2": 30.5}, "ground_state": {"method": "r²SCAN", "program": "dft", "energy_above_hull_meV_per_atom": 75, "magnetic_order": "none"}, "notes_on_the_results": {"notes": ["The plasma frequency is 7.59 eV along a, 6.14 along c and 3.71 along b, with a root mean square of 6.03. On their own k-mesh, these sums have 0.48 states per eV and atom at the Fermi level.", "The resistivity times λ is 9.22 × 10⁻¹⁶ Ω m² along a, 14.1 along c and 30.5 along b, with a harmonic mean of 14.2."]}, "run_times": {"this_property": ["r²SCAN single point with band energies (6 atoms, 288 k-points, bands at 98 k-points): 23 s on 4 vCPUs (AMD EPYC).", "r²SCAN single point with band energies, 6 runs (6 atoms, 288 k-points): from 13 s (bands at 320 k-points) to 22 s (bands at 1,269 k-points) on 16 vCPUs (AMD EPYC), summing to 1.7 min.", "BoltzTraP2, band interpolation and Boltzmann transport, 4 runs (6 atoms, 5 bands): from 10 s (188 irreducible k-points) to 15 s (1,269 irreducible k-points) on 4 vCPUs (AMD EPYC), summing to 48 s.", "Together these used 31 vCPU-minutes."]}}